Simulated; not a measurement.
{"formula": "CsRbTeF6", "space_group": "P3", "property": "band gap", "method": {"name": "HSE06, without phonons or spin–orbit coupling, but for the values that name the coupling", "program": "dft"}, "notes": ["HSE06's band edges were sought on its k-mesh, at points where the ground state's bands lie at or near their edges, and where its own levels pointed to a narrower gap. So a place that symmetry doesn't fix is usually taken from those bands, and is only rough.", "The change that spin–orbit coupling makes to the gap is from HSE06 made self-consistent with it.", "Coordinates of k are in the reciprocal axes of the conventional cell."], "values": {"band_gap_eV": 6.22, "gap_type": "indirect, but nearly direct", "valence_top_at": "near k = (0.67, −0.33, 0.46)", "conduction_bottom_at": "L", "least_direct_gap_eV": 6.23, "least_direct_gap_at": "H", "band_gap_with_spin_orbit_eV": 6.01, "gap_type_with_spin_orbit": "indirect", "least_direct_gap_with_spin_orbit_eV": 6.07}, "structure": {"cell": {"a": 6.656, "c": 4.407}, "sites": [["Cs", "1a", 0, 0, 0], ["Rb", "1b", "1/3", "2/3", 0.3912], ["Te", "1c", "2/3", "1/3", 0.7619], ["F", "3d", 0.022, 0.4527, 0.8887], ["F", "3d", 0.4108, 0.2462, 0.4705]], "relaxed_in": "r²SCAN", "starting_structure": "a calculated one from the Alexandria database"}, "ground_state": {"method": "r²SCAN", "program": "dft", "energy_above_hull_meV_per_atom": 3, "band_gap_eV": 5.26, "band_gap_with_spin_orbit_eV": 5.08, "magnetic_order": "none"}, "notes_on_the_results": {"on_the_method": {"known_error": "In our tests on 19 halides to which it gave over 6 eV, HSE06 was 2 eV narrower than the measured gap on average."}}, "run_times": {"this_property": ["HSE06 single point with band energies, 2 runs (9 atoms, 36 k-points, bands at 4 k-points): 16 to 19 s each on 16 vCPUs (AMD EPYC).", "HSE06+SOC single point with band energies (9 atoms, 36 k-points, bands at 4 k-points): 72 s on 16 vCPUs (AMD EPYC).", "Together these used 29 vCPU-minutes."]}}